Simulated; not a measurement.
{"material": "amorphous SiO₂/largely crystalline HfO₂ with an oxide layer of 50% In and 50% Zr", "family": "dipole layers between amorphous silica and largely crystalline hafnia", "design": {"dopant": "Zr", "codopant": "In", "share": 50}, "added_cations_1e14_per_cm2": {"In": 3.63, "Zr": 3.63}, "method": "Learned potentials made this structure. NEP89 quenched the two films, and PET-MAD relaxed them, and then, with every mass set to 25 u, melted the middle of the stack at 5000 K, held it at 3200 K for 4.5 ps, cooled it to 1400 K in 9 ps and then to 100 K, and relaxed it. r²SCAN at 500 eV (PAW, Γ point, dipole correction) then relaxed it for up to 12 steps, towards 0.12 eV/Å. Atoms tagged 0 stayed where the potentials put them, and those tagged 2 moved as one body. The undoped stacks' and crystalline oxides' values were calculated beforehand in the DFT code, with the same PAW files. A threshold shift is the vacuum step of a blank, which is the same stack with a layer of HfO₂, less this stack's.", "check_against_measurements": "This method missed its check: for six elements, differences between mean shifts were 0.32 V off, where 0.25 was allowed and predicting no change gives 0.44. That supports a large change's direction, and not its size. The other quantities are unchecked. No measured shift was compared for In. No measured shift was compared for Zr.", "limits": "There is no silicon channel, gate metal or fixed charge, and the layer was put at the interface by hand. The potentials have no explicit long-range electrostatics. PET-MAD's energies favour large dipoles more than r²SCAN's do, so it probably exaggerates differences between layers. The slab's free faces can set its gap. The melt's height is fixed by an assumed volume for each oxide, which the added thickness mostly repeats.", "note": "This is one small glass. Its step scatters from glass to glass by 0.6 to 1.2 V, depending on the layer, so only the mean of many is a prediction. A state's shares are as the DFT code divides it among the atoms, and another division would give other shares.", "zero_of_the_shifts": "The blank only adds HfO₂ to HfO₂, which should shift nothing, yet its vacuum step lies 0.26 ± 0.05 V from that of the stack with no layer, for an unknown cause. So the zero of these shifts is unsure by about that much, and those from the blank were mostly more negative than the measured ones. This layer's mean shift is negative from the blank and positive from the stack with no layer, so the calculation doesn't show which way it moves a threshold.", "threshold_shift_of_all_cells_V": {"mean": -0.121, "standard_error": 0.066, "cells": 128, "mean_from_the_stack_with_no_layer": 0.144}, "r2SCAN": {"vacuum_step_hafnia_less_silica_eV": -2.07, "slab_gap_eV": 3.646, "highest_filled_state_shares": {"Si": 0.04, "O": 0.95, "Hf": 0.0, "In": 0.0, "Zr": 0.01}, "lowest_empty_state_shares": {"Si": 0.04, "O": 0.52, "Hf": 0.02, "In": 0.39, "Zr": 0.03}, "threshold_shift_V": 0.205, "largest_force_left_eV_per_angstrom": 0.803, "dopants": {"In": {"effective_coordination_number": 4.95, "oxygen_bond_angstrom": 2.128, "share_of_its_oxygens_on_Si": 0.6, "share_of_its_oxygens_on_Hf": 0.55}, "Zr": {"effective_coordination_number": 5.04, "oxygen_bond_angstrom": 2.064, "share_of_its_oxygens_on_Si": 0.55, "share_of_its_oxygens_on_Hf": 0.45}}, "Si_O_Si_bridges": 38, "oxygens_on_one_Si": 20, "O_O_bonds": 0}, "structure_from_the_learned_potentials": {"cell_angstrom": [10.5, 10.5, 29.0], "elements": "Si O O O O Si O Si O O O O O O O O Si O O O O Si Si O Si Si Si Si O O O O O O O O O Si O O O Si Si O O O Si O Si Si Si Si O O Si O O O O O O O Si Si O O Si Si O Si O O O O O O O Hf O O O O O O Hf Hf Hf Hf Hf Hf Hf O O Hf Hf Hf Hf Hf Hf Hf Hf Hf Hf O O O O O Hf O O O Hf O O Hf O O O O O O O O O O O O O Hf O O Hf O O O O O Hf O O O O O O O O O O O In O Zr O In O Zr O O Zr O O In Zr In O", "tags": "0000011001100101111111111000100010000001101111100111010010010100111111102211121211121211122221211111122122122111212211122212221222112222111221121111111111111111111111", "positions_angstrom": [[9.438, 1.567, 7.284], [3.667, 6.087, 7.443], [10.252, 8.343, 5.663], [7.912, 2.169, 7.437], [0.241, 3.894, 8.565], [9.901, 9.34, 11.684], [6.868, 5.687, 14.669], [0.986, 3.529, 7.192], [6.335, 0.138, 7.198], [10.338, 4.815, 10.98], [5.839, 10.145, 10.716], [3.45, 8.221, 8.966], [4.907, 9.695, 5.306], [1.514, 2.215, 10.482], [9.073, 8.654, 8.163], [2.372, 8.006, 16.445], [2.915, 2.608, 11.204], [5.514, 4.322, 12.874], [1.708, 5.838, 9.443], [7.276, 2.902, 14.2], [3.288, 4.12, 10.771], [3.068, 5.71, 10.394], [6.77, 3.327, 12.69], [2.831, 2.316, 12.82], [0.172, 5.255, 9.457], [6.342, 1.71, 7.553], [2.511, 9.424, 8.376], [1.383, 8.343, 5.867], [4.286, 5.719, 14.683], [2.467, 2.821, 7.314], [5.47, 8.047, 7.247], [5.261, 2.635, 6.737], [6.341, 2.044, 11.8], [9.355, 0.16, 6.503], [1.267, 4.969, 6.517], [10.402, 2.577, 6.428], [9.43, 6.233, 8.903], [3.481, 10.419, 5.718], [10.253, 1.352, 8.678], [1.781, 10.3, 9.484], [4.506, 6.24, 9.678], [2.72, 5.62, 6.197], [6.023, 9.293, 14.735], [8.871, 6.009, 16.462], [6.044, 1.838, 9.142], [2.569, 6.435, 11.772], [3.27, 8.827, 15.413], [7.583, 8.795, 5.918], [6.082, 9.27, 6.383], [5.61, 1.23, 10.571], [5.535, 5.78, 13.621], [8.95, 7.689, 9.45], [2.229, 6.995, 5.433], [10.08, 8.25, 10.484], [9.071, 9.065, 6.574], [2.196, 9.582, 5.148], [10.402, 0.314, 11.184], [1.453, 8.596, 7.473], [3.56, 4.339, 5.53], [7.504, 7.708, 10.173], [3.37, 10.364, 7.358], [6.815, 10.311, 15.716], [4.518, 7.212, 8.256], [3.714, 2.834, 6.217], [8.267, 0.258, 17.729], [2.076, 4.04, 16.07], [8.377, 10.176, 16.2], [9.46, 4.729, 12.332], [5.614, 6.964, 12.554], [0.706, 0.938, 9.924], [4.015, 1.516, 10.703], [3.457, 1.497, 5.287], [0.336, 9.852, 21.826], [3.841, 2.078, 22.034], [2.118, 8.762, 20.132], [9.208, 3.465, 16.146], [7.374, 3.163, 18.175], [7.339, 0.606, 23.414], [5.526, 3.44, 20.068], [7.335, 9.852, 21.827], [2.865, 8.321, 13.921], [8.914, 8.613, 16.204], [5.642, 8.751, 20.207], [5.587, 7.013, 23.845], [7.298, 4.722, 19.662], [3.839, 0.604, 23.413], [2.122, 7.596, 18.384], [7.508, 9.936, 19.659], [0.262, 4.894, 16.275], [2.087, 8.443, 22.31], [9.088, 3.196, 22.33], [9.086, 4.57, 23.799], [2.089, 1.756, 23.85], [9.227, 7.514, 18.032], [5.588, 8.443, 22.31], [0.332, 10.106, 19.74], [0.266, 4.917, 19.72], [2.046, 2.159, 18.656], [5.374, 2.372, 18.314], [3.932, 10.148, 19.712], [3.738, 4.937, 19.807], [7.337, 5.862, 23.424], [3.837, 5.863, 23.424], [2.056, 6.05, 19.892], [9.087, 7.012, 23.845], [5.586, 9.817, 23.777], [7.138, 8.376, 14.017], [2.085, 4.57, 23.799], [5.589, 3.195, 22.331], [4.902, 8.506, 15.635], [0.667, 6.231, 14.859], [0.364, 8.691, 18.25], [0.337, 5.862, 23.423], [10.184, 3.742, 13.42], [3.836, 4.603, 21.845], [0.338, 0.606, 23.413], [9.077, 3.57, 20.186], [3.744, 1.099, 18.169], [5.861, 0.7, 19.415], [0.336, 4.604, 21.843], [5.587, 4.571, 23.798], [7.338, 4.605, 21.844], [9.406, 6.266, 12.885], [0.338, 2.081, 22.034], [9.09, 9.815, 23.778], [2.086, 7.012, 23.843], [3.666, 3.596, 18.272], [3.838, 7.326, 22.028], [0.337, 7.326, 22.026], [9.088, 8.442, 22.31], [5.532, 6.02, 20.061], [9.147, 8.648, 20.105], [2.09, 3.195, 22.33], [9.089, 1.755, 23.852], [7.337, 7.326, 22.027], [7.34, 2.08, 22.035], [3.831, 6.142, 17.951], [7.311, 8.294, 18.3], [5.547, 7.373, 18.581], [5.59, 1.755, 23.852], [2.089, 9.818, 23.778], [0.542, 6.173, 17.882], [9.079, 0.71, 20.071], [3.833, 9.851, 21.825], [8.004, 4.1, 11.966], [0.294, 8.772, 12.908], [3.961, 8.673, 18.373], [2.053, 3.501, 20.228], [5.436, 3.441, 16.422], [3.104, 10.451, 15.392], [9.217, 2.12, 18.447], [2.135, 0.758, 20.088], [3.842, 4.766, 16.352], [6.611, 5.606, 17.816], [9.247, 2.242, 14.36], [0.486, 1.003, 18.183], [1.438, 7.175, 13.229], [8.363, 9.513, 12.079], [0.409, 3.612, 18.204], [6.622, 8.615, 11.764], [5.338, 10.03, 13.447], [8.947, 5.965, 19.417], [8.675, 7.119, 14.618], [7.338, 4.41, 16.221], [3.634, 0.686, 13.597], [9.385, 0.498, 15.258]]}, "structure_after_r2SCAN": {"cell_angstrom": [10.5, 10.5, 29.0], "elements": "Si O O O O Si O Si O O O O O O O O Si O O O O Si Si O Si Si Si Si O O O O O O O O O Si O O O Si Si O O O Si O Si Si Si Si O O Si O O O O O O O Si Si O O Si Si O Si O O O O O O O Hf O O O O O O Hf Hf Hf Hf Hf Hf Hf O O Hf Hf Hf Hf Hf Hf Hf Hf Hf Hf O O O O O Hf O O O Hf O O Hf O O O O O O O O O O O O O Hf O O Hf O O O O O Hf O O O O O O O O O O O In O Zr O In O Zr O O Zr O O In Zr In O", "tags": "0000011001100101111111111000100010000001101111100111010010010100111111102211121211121211122221211111122122122111212211122212221222112222111221121111111111111111111111", "positions_angstrom": [[9.438, 1.567, 7.284], [3.667, 6.087, 7.443], [10.252, 8.343, 5.663], [7.912, 2.169, 7.437], [0.241, 3.894, 8.565], [10.078, 9.33, 11.63], [6.549, 6.01, 14.496], [0.986, 3.529, 7.192], [6.335, 0.138, 7.198], [10.495, 4.944, 10.995], [5.934, 10.287, 10.58], [3.45, 8.221, 8.966], [4.907, 9.695, 5.306], [1.557, 2.292, 10.369], [9.073, 8.654, 8.163], [2.469, 8.291, 15.832], [2.876, 2.731, 11.19], [5.635, 4.672, 12.464], [1.741, 5.89, 9.365], [7.27, 3.297, 14.052], [3.286, 4.216, 10.728], [3.099, 5.789, 10.311], [6.813, 3.556, 12.483], [2.711, 2.498, 12.789], [0.212, 5.289, 9.42], [6.342, 1.71, 7.553], [2.511, 9.424, 8.376], [1.383, 8.343, 5.867], [3.947, 6.08, 14.077], [2.467, 2.821, 7.314], [5.47, 8.047, 7.247], [5.261, 2.635, 6.737], [6.349, 2.204, 11.736], [9.355, 0.16, 6.503], [1.267, 4.969, 6.517], [10.402, 2.577, 6.428], [9.43, 6.233, 8.903], [3.481, 10.419, 5.718], [10.253, 1.352, 8.678], [1.84, 10.342, 9.475], [4.566, 6.25, 9.642], [2.72, 5.62, 6.197], [6.218, 9.596, 14.505], [8.92, 6.281, 15.987], [5.96, 1.965, 9.105], [2.68, 6.629, 11.65], [3.518, 9.359, 15.225], [7.583, 8.795, 5.918], [6.082, 9.27, 6.383], [5.618, 1.352, 10.544], [5.43, 6.092, 13.287], [8.998, 7.704, 9.438], [2.229, 6.995, 5.433], [10.179, 8.283, 10.398], [9.071, 9.065, 6.574], [2.196, 9.582, 5.148], [10.597, 0.327, 11.224], [1.453, 8.596, 7.473], [3.56, 4.339, 5.53], [7.544, 7.78, 10.114], [3.37, 10.364, 7.358], [7.056, 10.64, 15.403], [4.518, 7.212, 8.256], [3.714, 2.834, 6.217], [8.542, 0.608, 17.32], [2.137, 4.45, 15.696], [8.626, 10.504, 15.809], [9.438, 4.972, 12.205], [5.487, 7.324, 12.283], [0.761, 0.977, 9.892], [4.025, 1.569, 10.872], [3.457, 1.497, 5.287], [0.44, 10.328, 21.361], [3.944, 2.554, 21.569], [2.241, 9.211, 19.658], [9.24, 3.635, 15.964], [7.41, 3.586, 17.793], [7.443, 1.082, 22.949], [5.593, 3.916, 19.648], [7.438, 10.328, 21.362], [3.203, 9.15, 13.584], [9.168, 8.955, 15.824], [5.707, 9.207, 19.713], [5.69, 7.489, 23.38], [7.383, 5.178, 19.22], [3.942, 1.08, 22.948], [2.201, 8.0, 17.898], [7.617, 10.391, 19.188], [0.257, 5.13, 15.809], [2.191, 8.919, 21.845], [9.191, 3.672, 21.865], [9.189, 5.046, 23.334], [2.192, 2.232, 23.385], [9.362, 7.934, 17.662], [5.691, 8.919, 21.845], [0.443, 10.574, 19.27], [0.378, 5.367, 19.262], [2.146, 2.616, 18.233], [5.448, 2.819, 17.909], [4.007, 10.57, 19.247], [3.854, 5.41, 19.354], [7.44, 6.338, 22.959], [3.94, 6.339, 22.959], [2.16, 6.527, 19.411], [9.19, 7.488, 23.38], [5.689, 10.293, 23.312], [7.207, 8.519, 13.853], [2.189, 5.046, 23.334], [5.692, 3.67, 21.866], [5.091, 8.845, 15.452], [0.666, 6.594, 14.495], [0.509, 9.131, 17.792], [0.44, 6.338, 22.958], [10.128, 4.281, 13.563], [3.939, 5.078, 21.38], [0.442, 1.082, 22.948], [9.182, 4.012, 19.725], [3.838, 1.55, 17.804], [6.0, 1.139, 18.938], [0.44, 5.08, 21.378], [5.69, 5.047, 23.333], [7.441, 5.08, 21.379], [8.836, 6.422, 12.515], [0.441, 2.557, 21.569], [9.194, 10.291, 23.313], [2.19, 7.488, 23.378], [3.739, 4.051, 17.85], [3.941, 7.802, 21.563], [0.44, 7.802, 21.561], [9.191, 8.917, 21.845], [5.603, 6.517, 19.603], [9.27, 9.081, 19.618], [2.193, 3.671, 21.865], [9.192, 2.231, 23.387], [7.44, 7.801, 21.562], [7.443, 2.556, 21.57], [3.928, 6.575, 17.456], [7.42, 8.723, 17.842], [5.642, 7.83, 18.069], [5.694, 2.231, 23.387], [2.192, 10.293, 23.313], [0.604, 6.598, 17.403], [9.181, 1.164, 19.638], [3.936, 10.327, 21.36], [8.224, 3.961, 11.748], [0.451, 8.612, 12.827], [3.998, 9.13, 17.848], [2.141, 3.978, 19.786], [5.451, 3.835, 16.029], [3.43, 10.951, 15.322], [9.312, 2.579, 17.982], [2.211, 1.217, 19.67], [3.904, 5.147, 15.913], [6.698, 6.032, 17.429], [9.216, 2.546, 14.106], [0.606, 1.455, 17.73], [2.057, 7.476, 13.31], [8.56, 9.568, 12.048], [0.537, 4.063, 17.77], [6.741, 8.789, 11.644], [5.57, 10.368, 13.244], [9.05, 6.4, 19.01], [9.05, 7.563, 14.214], [7.377, 4.783, 15.833], [3.697, 0.812, 13.282], [9.614, 0.737, 14.77]]}, "run_times": ["melt and quench of 2 cells with the learned potential PET-MAD, 64 runs (166 atoms): 2,356 to 4,833 s each on 4 vCPUs (AMD EPYC, Intel Xeon).", "r²SCAN relaxation, 128 runs (166 atoms): 92 to 1,070 s each on 16 vCPUs (AMD EPYC, Intel Xeon).", "HSE06 single point, 4 runs (166 atoms): 469 to 972 s each on 16 vCPUs (AMD EPYC, Intel Xeon)."]}